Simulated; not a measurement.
{"property": "hyperfine couplings of a paramagnetic defect, as ESR and ENDOR would see them", "host": "4H-SiC", "formula": "SiC", "defect": "P on a site of Si next to an interstitial H", "symbol": "P_Si–H_i", "charge": 1, "spin_S": "1/2", "lies_on": "the hexagonal site of Si", "method": "Every coupling is calculated by DFT, and not measured, in the plane-wave PAW program VASP 6.6.1 (a patched build), with the tensors as in Szász, Hornos, Marsman and Gali (Phys. Rev. B 88, 075202). Each is under its method's name: the screened hybrid HSE06; DD-PBE0, an unscreened hybrid with a share of 1/ε∞ = 0.151 of exact exchange (with ε∞ from r²SCAN in our DFT code); the meta-GGA r²SCAN; or the GGA PBEsol. With less exact exchange a trapped carrier tends to spread further. The cell has 160 sites, on r²SCAN's lattice from our DFT code, with the Γ point alone, a cutoff of 400 eV and the PAW files C, H, P_GW and Si_GW. The starting structure and the spin came from an earlier search over sites, shapes and spins, in r²SCAN and HSE06 in our DFT code. HSE06 relaxed it at that spin, aiming at forces under 0.05 eV/Å. Each method was then made self-consistent at that one structure and spin, from HSE06's orbitals. To show the one k-point's error, which is probably smaller in the hybrids, PBEsol was also run on a 2×2×2 Monkhorst–Pack mesh. The contact term includes VASP's perturbative term for the core's polarisation at C, which VASP finds with a GGA's potential in every method. It leaves out the frozen core's polarisation at P and Si. The calculation is scalar-relativistic, with no spin–orbit coupling, and so has no g shift and no orbital term. It has no vibrations either. Nuclear spins, moments and abundances are from EasySpin's table, after Stone (IAEA INDC(NDS)-0658 and 0650).", "lab_check": "For nuclei other than transition-metal guests' own, the method passed its check against 73 measured couplings of 45 centres: HSE06's median error in a coupling's size was 7%, with 65 within 30%. DD-PBE0's was 7%, r²SCAN's 10% and PBEsol's 19%. HSE06's median error in 16 measured quadrupole couplings' sizes was 8%, and 58 of 71 centres had the point group of their source's model. Signs weren't checked, and many of the measured values were read from abstracts or from others' tables. Another 8 measured centres have no finished calculation.", "known_error": "In tests in HSE06 on a few centres, the largest coupling of the atom with the most spin changed by up to 7% in a cell twice as large (5 centres, in SiC, AlN, Si₃N₄ and HfO₂), by up to 3% with a higher cutoff and finer grids (9 centres), and by under 1% when relaxed further (10). In the first two of those tests, weaker couplings changed by up to 11% and 6%. All of those were at the Γ point. For five more centres in smaller cells of InGaZnO₄, In₂O₃ and ZnO, three of them at a mean-value point, the higher cutoff and finer grids changed none by over 4%. In narrower gaps the spin reaches further, and the errors are larger: for Se⁺ in Si, in PBEsol, 512 sites on a mesh changed the nearest Si's coupling by about 20%, and a weaker one by over a factor of two. Each PAW file was tested on a few small radicals or free ions, against all-electron X2C in PySCF in the same functional, with the coupling's operator by our own code. Each isotope below has VASP's error in a for the worst test with s-like spin, and for the worst with pure p or d spin, whose a comes from polarisation alone, where there was such a test. Those errors are percentages of the all-electron HSE06 value, and a positive one lies on the side away from zero. With p or d spin, much of r²SCAN's and PBEsol's difference from HSE06 in a is this error in the core's treatment, so b and the atoms' spins compare the functionals more fairly. The field gradients weren't tested in that way. Quadrupole couplings of B, Zn, Ga, Ge and In may be somewhat off. Searching 61 defects again, with three times the random moves, found a lower state at 7 of their 183 stable charges (4%).", "definitions": "Couplings are for H = S·A·I, with the state's whole spin S, and include the sign of the isotope's magnetic moment. The isotropic part a is the contact term. The axial part b is half of the dipolar principal value of largest size, so an axial tensor has a + 2b along its axis and a − b across it. At g = 2, 28.0 MHz splits a line by 1 mT. Vzz is the electric field gradient's principal value of largest size, and η is |Vxx − Vyy|/|Vzz|. In the methods other than HSE06, b and Vzz are from the principal values whose axes lie nearest to HSE06's. An atom's spin is the net spin, in electrons, of all the space that is nearer to it than to any other atom, so a vacancy's is shared among its neighbours. The parts by angular momentum are those within its PAW sphere, which misses much of a diffuse orbital and can take in some of a neighbour's. Places are in Å from the defect's middle. They and the axes are in the Cartesian frame of the primitive cell below. A small v is a vacancy.", "notes": ["In the search this charge was never the lowest, at any Fermi level in the gap, so it would be seen only out of equilibrium, as after light or irradiation."], "structure_in_HSE06": {"in_words": "One P lies 0.66 Å from a 4-fold site of Si, with 1 H at 1.75 Å and 3 C at 1.77 Å. One H lies between the sites, with 1 C at 1.09 Å. Those two atoms are 1.75 Å apart.", "atoms_as_element_x_y_z_spin": ["P 0.00 -0.01 -0.87 0.41", "H 0.00 0.01 0.87 0.04", "C 0.00 0.00 1.96 0.05", "C 0.00 -1.78 -0.89 0.04", "C 1.54 0.88 -0.89 0.04", "C -1.54 0.88 -0.89 0.04", "Si 1.57 0.90 2.38 0.00", "Si -1.57 0.90 2.38 0.00", "Si 0.00 -1.81 2.38 0.00"]}, "spin_on_all_atoms_by_element": {"HSE06": {"C": 0.34, "H": 0.04, "P": 0.41, "Si": 0.21}, "DD-PBE0": {"C": 0.35, "H": 0.04, "P": 0.39, "Si": 0.22}, "r²SCAN": {"C": 0.35, "H": 0.04, "P": 0.4, "Si": 0.21}, "PBEsol": {"C": 0.38, "H": 0.04, "P": 0.35, "Si": 0.24}, "PBEsol on the mesh": {"C": 0.38, "H": 0.04, "P": 0.35, "Si": 0.23}}, "isotopes": {"³¹P": {"I": "1/2", "γ/2π_MHz/T": 17.251, "natural_abundance_percent": 100.0, "tests_on_radicals": {"with s-like spin": {"all_electron_a_in_HSE06_MHz": 1159, "VASP's_error_percent": {"HSE06": 2, "r²SCAN": -4, "PBEsol": 3}}, "with pure p spin": {"all_electron_a_in_HSE06_MHz": 131, "VASP's_error_percent": {"HSE06": 14, "r²SCAN": -21, "PBEsol": 31}}, "VASP's_error_in_b_in_HSE06_percent": -1}}, "¹H": {"I": "1/2", "γ/2π_MHz/T": 42.577, "natural_abundance_percent": 99.9885, "tests_on_radicals": {"with s-like spin": {"all_electron_a_in_HSE06_MHz": 1440, "VASP's_error_percent": {"HSE06": 0, "r²SCAN": 1, "PBEsol": 0}}}}, "²⁹Si": {"I": "1/2", "γ/2π_MHz/T": -8.465, "natural_abundance_percent": 4.6832, "tests_on_radicals": {"with s-like spin": {"all_electron_a_in_HSE06_MHz": -416, "VASP's_error_percent": {"HSE06": 1, "r²SCAN": -5, "PBEsol": 2}}, "with pure p spin": {"all_electron_a_in_HSE06_MHz": -145, "VASP's_error_percent": {"HSE06": 3, "r²SCAN": -15, "PBEsol": 8}}, "VASP's_error_in_b_in_HSE06_percent": -1}}, "¹³C": {"I": "1/2", "γ/2π_MHz/T": 10.708, "natural_abundance_percent": 1.07, "tests_on_radicals": {"with s-like spin": {"all_electron_a_in_HSE06_MHz": 288, "VASP's_error_percent": {"HSE06": 1, "r²SCAN": 9, "PBEsol": 5}}, "with pure p spin": {"all_electron_a_in_HSE06_MHz": 83.2, "VASP's_error_percent": {"HSE06": 5, "r²SCAN": 40, "PBEsol": 19}}, "VASP's_error_in_b_in_HSE06_percent": 3}}}, "about_the_shells": "No symmetry was imposed on the runs. The approximate point group has those of the crystal's operations that keep the nearby atoms within 0.07 Å (0.2 Å in a flexible network, if its bonds match), and the main spins and their couplings within 15%, in HSE06 or on a mesh if one was run. Spins and tensors are averaged over it, since the supercell and its k-point often have less symmetry than the defect. Where they split like nuclei by more than that, the group found is too low. A shell is the nuclei of one element that lie about as far from the defect's middle and whose principal values match within about 5% of the largest, by symmetry or by chance. Its values are their mean, and its place, neighbours and axis are those of one of them. Only the defect's own atoms, those with the most spin and the most strongly coupled are given, and none that lies nearly as close to the defect's image in the next cell. The values are for one frozen structure, whose spin can be gathered on fewer atoms than ESR finds. A real centre that hops or tunnels between like distortions shows their average, and one on another of the host's sites may differ.", "approximate_point_group": "C3v", "shells": [{"nucleus": "³¹P", "count": 1, "role": "the defect's own and the one with the most spin in HSE06", "place_Å": "0.00 -0.01 -0.87", "neighbours": "1 H at 1.75 Å and 3 C at 1.77 Å", "spin_on_each_atom": {"HSE06": 0.408, "DD-PBE0": 0.392, "r²SCAN": 0.405, "PBEsol": 0.347, "PBEsol on the mesh": 0.354}, "spin_in_its_sphere_in_HSE06": {"s": 0.025, "p": 0.281, "d": 0.009}, "isotropic_a_MHz": {"HSE06": 442, "DD-PBE0": 397, "r²SCAN": 522, "PBEsol": 340, "PBEsol on the mesh": 325}, "axial_b_MHz": {"HSE06": 196, "DD-PBE0": 189, "r²SCAN": 190, "PBEsol": 169, "PBEsol on the mesh": 175}, "principal_values_in_HSE06_MHz": [834, 246, 246], "axis_of_b_in_HSE06": "0.00 0.00 1.00"}, {"nucleus": "¹H", "count": 1, "role": "the defect's own", "place_Å": "0.00 0.01 0.87", "from_the_nearest_atom_with_the_most_spin_Å": 1.75, "neighbours": "1 C at 1.09 Å and 1 P at 1.75 Å", "spin_on_each_atom": {"HSE06": 0.04, "DD-PBE0": 0.04, "r²SCAN": 0.039, "PBEsol": 0.038, "PBEsol on the mesh": 0.042}, "spin_in_its_sphere_in_HSE06": {"s": -0.003, "p": 0.008}, "isotropic_a_MHz": {"HSE06": -12.8, "DD-PBE0": -9.7, "r²SCAN": -12.0, "PBEsol": -1.21, "PBEsol on the mesh": -1.88}, "axial_b_MHz": {"HSE06": 13.9, "DD-PBE0": 13.3, "r²SCAN": 13.7, "PBEsol": 11.7, "PBEsol on the mesh": 12.6}, "principal_values_in_HSE06_MHz": [-26.7, -26.7, 15.0], "axis_of_b_in_HSE06": "0.00 0.00 1.00"}, {"nucleus": "²⁹Si", "count": 3, "place_Å": "-1.55 0.89 -2.82", "from_the_nearest_atom_with_the_most_spin_Å": 2.65, "neighbours": "4 C at 1.86 to 1.93 Å", "spin_on_each_atom": {"HSE06": 0.034, "DD-PBE0": 0.034, "r²SCAN": 0.032, "PBEsol": 0.035, "PBEsol on the mesh": 0.035}, "spin_in_its_sphere_in_HSE06": {"s": 0.005, "d": 0.01}, "isotropic_a_MHz": {"HSE06": -42.7, "DD-PBE0": -42.8, "r²SCAN": -42.0, "PBEsol": -43.5, "PBEsol on the mesh": -44.4}, "axial_b_MHz": {"HSE06": -1.2, "DD-PBE0": -1.14, "r²SCAN": -1.33, "PBEsol": -0.94, "PBEsol on the mesh": -0.99}, "principal_values_in_HSE06_MHz": [-45.1, -42.0, -41.0], "axis_of_b_in_HSE06": "-0.29 0.17 0.94"}, {"nucleus": "¹³C", "count": 1, "place_Å": "0.00 0.00 1.96", "from_the_nearest_atom_with_the_most_spin_Å": 2.84, "neighbours": "1 H at 1.09 Å and 3 Si at 1.86 Å", "spin_on_each_atom": {"HSE06": 0.047, "DD-PBE0": 0.045, "r²SCAN": 0.047, "PBEsol": 0.041, "PBEsol on the mesh": 0.044}, "spin_in_its_sphere_in_HSE06": {"s": 0.005, "p": 0.037}, "isotropic_a_MHz": {"HSE06": 25.2, "DD-PBE0": 23.8, "r²SCAN": 27.1, "PBEsol": 21.6, "PBEsol on the mesh": 23.2}, "core's_part_of_a_in_HSE06_MHz": -7.18, "axial_b_MHz": {"HSE06": 6.78, "DD-PBE0": 6.56, "r²SCAN": 6.77, "PBEsol": 5.86, "PBEsol on the mesh": 6.3}, "principal_values_in_HSE06_MHz": [38.8, 18.5, 18.5], "axis_of_b_in_HSE06": "0.00 0.00 1.00"}, {"nucleus": "¹³C", "count": 3, "place_Å": "0.00 -1.78 -0.89", "from_the_nearest_atom_with_the_most_spin_Å": 1.77, "neighbours": "1 P at 1.77 Å and 3 Si at 1.92 to 1.93 Å", "spin_on_each_atom": {"HSE06": 0.044, "DD-PBE0": 0.045, "r²SCAN": 0.043, "PBEsol": 0.049, "PBEsol on the mesh": 0.048}, "spin_in_its_sphere_in_HSE06": {"s": 0.002, "p": 0.015}, "isotropic_a_MHz": {"HSE06": 14.5, "DD-PBE0": 14.5, "r²SCAN": 20.7, "PBEsol": 14.6, "PBEsol on the mesh": 11.8}, "core's_part_of_a_in_HSE06_MHz": -3.04, "axial_b_MHz": {"HSE06": 4.96, "DD-PBE0": 4.9, "r²SCAN": 5.06, "PBEsol": 4.66, "PBEsol on the mesh": 4.63}, "principal_values_in_HSE06_MHz": [24.4, 9.71, 9.31], "axis_of_b_in_HSE06": "0.00 -0.39 0.92"}, {"nucleus": "¹³C", "count": 3, "place_Å": "0.00 -3.57 -3.37", "from_the_nearest_atom_with_the_most_spin_Å": 4.36, "neighbours": "4 Si at 1.86 to 1.89 Å", "spin_on_each_atom": {"HSE06": 0.021, "DD-PBE0": 0.021, "r²SCAN": 0.022, "PBEsol": 0.023, "PBEsol on the mesh": 0.022}, "spin_in_its_sphere_in_HSE06": {"s": 0.003, "p": 0.011}, "isotropic_a_MHz": {"HSE06": 16.3, "DD-PBE0": 16.3, "r²SCAN": 17.6, "PBEsol": 16.7, "PBEsol on the mesh": 16.4}, "core's_part_of_a_in_HSE06_MHz": -2.01, "axial_b_MHz": {"HSE06": 2.15, "DD-PBE0": 2.2, "r²SCAN": 2.22, "PBEsol": 2.27, "PBEsol on the mesh": 2.22}, "principal_values_in_HSE06_MHz": [20.6, 14.2, 14.1], "axis_of_b_in_HSE06": "0.00 0.78 0.63"}, {"nucleus": "²⁹Si", "count": 6, "place_Å": "3.08 -0.02 -0.20", "from_the_nearest_atom_with_the_most_spin_Å": 3.15, "neighbours": "4 C at 1.87 to 1.92 Å", "spin_on_each_atom": {"HSE06": 0.011, "DD-PBE0": 0.011, "r²SCAN": 0.011, "PBEsol": 0.012, "PBEsol on the mesh": 0.011}, "spin_in_its_sphere_in_HSE06": {"s": 0.001, "p": 0.004, "d": 0.001}, "isotropic_a_MHz": {"HSE06": -7.93, "DD-PBE0": -7.72, "r²SCAN": -8.85, "PBEsol": -7.3, "PBEsol on the mesh": -7.09}, "axial_b_MHz": {"HSE06": -1.47, "DD-PBE0": -1.46, "r²SCAN": -1.55, "PBEsol": -1.4, "PBEsol on the mesh": -1.38}, "principal_values_in_HSE06_MHz": [-10.9, -6.67, -6.26], "axis_of_b_in_HSE06": "-0.69 0.72 -0.10"}, {"nucleus": "¹³C", "count": 3, "place_Å": "3.07 -1.78 -0.84", "from_the_nearest_atom_with_the_most_spin_Å": 3.55, "neighbours": "4 Si at 1.87 to 1.90 Å", "spin_on_each_atom": {"HSE06": 0.0, "DD-PBE0": 0.001, "r²SCAN": 0.0, "PBEsol": 0.001, "PBEsol on the mesh": 0.001}, "isotropic_a_MHz": {"HSE06": 4.25, "DD-PBE0": 4.66, "r²SCAN": 4.41, "PBEsol": 6.21, "PBEsol on the mesh": 5.17}, "core's_part_of_a_in_HSE06_MHz": 0.2, "axial_b_MHz": {"HSE06": 0.24, "DD-PBE0": 0.24, "r²SCAN": 0.23, "PBEsol": 0.22, "PBEsol on the mesh": 0.23}, "principal_values_in_HSE06_MHz": [4.73, 4.02, 3.99], "axis_of_b_in_HSE06": "0.86 -0.49 0.15"}], "agreement_between_methods": {"about": "Each is against HSE06. The overlap is 1 − Σ|s − s′|/Σ(|s| + |s′|) over all atoms, and is 1 where their spins are the same. The counts and the mean are over the shells above that have a principal value of 5 MHz or more in HSE06, and the mean is of the changes' sizes, in the principal value whose axis lies nearest to that of HSE06's largest.", "DD-PBE0": {"overlap_of_the_atoms'_spins": 0.98, "shells_with_the_same_sign_of_a": "7 of 7", "same_strongest_shell": true, "mean_change_in_the_largest_principal_value_percent": 4}, "r²SCAN": {"overlap_of_the_atoms'_spins": 0.98, "shells_with_the_same_sign_of_a": "7 of 7", "same_strongest_shell": true, "mean_change_in_the_largest_principal_value_percent": 9}, "PBEsol": {"overlap_of_the_atoms'_spins": 0.93, "shells_with_the_same_sign_of_a": "7 of 7", "same_strongest_shell": true, "mean_change_in_the_largest_principal_value_percent": 14}}, "host_crystal": {"space_group": "P6_3mc", "primitive_cell_Å": ["3.0779 0.0000 0.0000", "-1.5390 2.6655 0.0000", "0.0000 0.0000 10.0772"], "supercell_matrix": [[0, 4, 0], [2, -1, -1], [-5, -2, 0]], "nearest_image_Å": 12.3}, "run_times": ["a rough start in PBEsol or PBEsol+U, an HSE06 relaxation, and the couplings in HSE06 and then in the three other methods, and in PBEsol on a mesh, in VASP (161 atoms): 4,524 s on 16 vCPUs (AMD EPYC)."]}